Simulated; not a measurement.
{"formula": "Ca2(Se2O5)(SeO3)", "space_group": "P-1", "property": "point defect", "of": {"defect": "Na on Ca's site", "site": ["Ca", "2i", 0.2079, 0.3392, 0.0381]}, "method": {"name": "HSE06 supercell at one k-point, with the atoms held where r²SCAN left them after a search in PBEsol, and corrected for its size", "program": "VASP 6.6.1, with our DFT code for the band gap and the permittivities, and pydefect 0.10.1 for the correction", "known_error": "Only two deep acceptors' levels were checked, which were 0.06 and 0.13 eV deeper than measured; it binds localised holes less deeply than our study in r²SCAN, by up to 2 eV in the widest gaps."}, "notes": ["This Na has no valence electron left to give once the defect's charge is −1, so at +1 the further holes are on the host's atoms. Only the nearest neighbours are listed, so longer bonds may be left out.", "The remaining notes are on the crystal's structure and ground state.", "The gap in r²SCAN is typically 20 to 30% too narrow, by our tests."], "caution": "Some of these results are doubtful; see the notes after them.", "structure": {"cell": {"a": 5.521, "b": 8.255, "c": 8.725, "alpha": 92.8, "beta": 95.91, "gamma": 97.33}, "sites": [["Ca", "2i", 0.2079, 0.3392, 0.0381], ["Ca", "2i", 0.258, 0.5442, 0.6525], ["Se", "2i", 0.225, 0.1774, 0.4207], ["Se", "2i", 0.2734, 0.9435, 0.8177], ["Se", "2i", 0.3242, 0.6899, 0.2396], ["O", "2i", 0.0054, 0.0222, 0.3112], ["O", "2i", 0.0484, 0.3147, 0.4782], ["O", "2i", 0.0484, 0.5733, 0.1788], ["O", "2i", 0.1819, 0.7547, 0.8702], ["O", "2i", 0.2486, 0.0731, 0.9628], ["O", "2i", 0.3674, 0.2668, 0.2798], ["O", "2i", 0.4114, 0.6267, 0.4159], ["O", "2i", 0.4903, 0.4178, 0.86]], "relaxed_in": "r²SCAN", "starting_structure": "a calculated one from the Materials Project"}, "values": {"host_band_gap_eV": 4.92, "stable_charges": [1, -1], "further_charges_may_be_stable": true, "transition_levels": [{"charges": "+1/-1", "above_valence_band_eV": 0.96, "below_conduction_band_eV": 3.97}]}, "ground_state": {"method": "r²SCAN", "program": "our DFT code", "energy_above_hull_meV_per_atom": 0, "magnetic_order": "none"}, "notes_on_the_results": {"notes": ["Charges from +1 to −1 were calculated, in a supercell of 78 atoms whose images lie 10.5 Å apart. There, at one mean-value k-point, away from Γ, VASP relaxed ten defect structures with PBEsol, and then, with r²SCAN, the best at each charge that the defect held. A relaxation stops, often at its first step in the second functional, once it is predicted to gain under 4 meV more in the first or 8 meV in the second, and that gain is counted. One that runs out of steps may have up to 50 meV left. The size correction (after Kumagai and Oba) uses a static permittivity of 6.0 to 11.7 by axis. Of two sites it is on the one that is lowest at a charge of −1, by 0.01 eV in PBEsol. Its other charges were started only there, and on another site its levels may differ.", "VASP then ran HSE06 on four of the defect's structures and on the perfect cell, with the atoms held. Those are the states that were stable in r²SCAN or might become so, and the hybrid hasn't tested any other charge. The valence-band top is the perfect cell's highest level, moved by r²SCAN's step from its k-point to the true top, and the gap of 4.9 eV is HSE06's by our DFT code.", "As the Fermi level rises through the gap, the defect's charge goes from +1 to −1. (+1/−1) lies 0.96 eV above the valence-band top and 3.97 eV below the conduction-band bottom. It takes more than one electron at once, but there the charge 0 lies 0.09 eV higher, so near that a negative U isn't shown.", "Counting from the valence-band top, the study from r²SCAN's energies, in the same gap, has (+1/0) unsettled at 0.39 eV; (0/−1) at 1.40 eV. That study's energy at a charge of 0 isn't plain r²SCAN's, whose self-interaction tends to spread a carrier. The trapped hole's energy is taken from its orbital, as calculated in the same structure without that carrier.", "At a charge of −1, it has 7 O at 2.34 to 2.65 Å, where Ca had 7 O at 2.31 to 2.54 Å. At a charge of +1, it has 7 O at 2.33 to 2.73 Å, where Ca had 7 O at 2.31 to 2.54 Å, and 2 O atoms have moved 0.8 Å off their sites, and two O have formed a bond of 1.47 Å.", "At a charge of +1, HSE06 leaves a force of 0.8 eV/Å, net of any in the perfect cell, on an atom, so that state might gain up to some tenths of an eV by relaxing. With self-interaction taken out, the study in r²SCAN traps a hole 1.40 eV from the valence-band top, at a charge of 0. Methods can differ by half an eV or more on such a carrier, even on one structure.", "HSE06 often makes so wide a gap too narrow, by a few tenths of an eV or, in the widest, by over 2 eV, so levels may lie further from one edge or both than is given, and one just inside the true gap may be missed."]}, "run_times": {"this_property": ["Our DFT code, r²SCAN single point (26 atoms, 24 k-points): 18 s on 4 vCPUs (AMD EPYC).", "Our DFT code, HSE06 single point with band energies (26 atoms, 18 k-points, bands at 2 k-points): 3.3 min on 16 vCPUs (AMD EPYC).", "Our DFT code, r²SCAN single point with band energies (26 atoms, 64 k-points, bands at 4 k-points): 13 s on 16 vCPUs (AMD EPYC).", "Our DFT code, r²SCAN DFPT Γ-point phonons, permittivity and Born charges with their ground state (26 atoms, 24 k-points, further k-points of its own for the field's response): 90 s on 16 vCPUs (AMD EPYC).", "pydefect, finite-size charge corrections, 20 runs: 2 to 4 s each on 4 vCPUs (AMD EPYC), summing to 54 s.", "Its runs, timed or not, include those on the perfect crystal, and the semilocal search for the defect's structures."]}}